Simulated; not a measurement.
{"formula": "Y5Ag2Bi", "space_group": "I4/mcm", "property": "orbital make-up of the electronic states", "method": {"name": "r²SCAN, with Löwdin's projections of the states", "program": "our DFT code", "known_error": "In our tests on 61 crystals, our DFT code and VASP agreed within 0.05 eV on a centre and 1 point on a share nine times in ten, but another choice of orbitals often changes a share by 10 to 60% of itself, and typically moves a centre by 0.1 eV, or by 0.3 for an early metal's d and 0.7 for a metal's p."}, "notes": ["Our DFT code projects the states on free atoms' orbitals, made orthogonal by Löwdin's method, and our own script averages over energy, so counts and shares are approximate.", "A shell's centre is the mean energy of the middle 80% of its filled states, over all its element's atoms, and its marks are the means around their 10% and 90% points. Its count includes its share of the bonds, so a formally empty shell has one too.", "Energies are from the Fermi level, and states are counted down to −12 eV, or −17 for Y 4d, Bi 6s and Bi 6p. A shell may have gaps between its marks, so its centre is a mean and needn't be a level. Weight in a distant band can pull a mark far out, and the centre too.", "Densities of states are of both spins, and are converged to about 5%, except beside narrow peaks and in dips. Those at the Fermi level are averaged over about 0.1 eV, so beside a steep edge they take in its tail.", "The rest of the states lies in shells that aren't named, such as most elements' outer s, or in no orbital, as between the atoms. Most metals' empty p shells aren't projected on, so their neighbours' counts and shares take in part of that weight.", "The d shell of Y is wide enough to take in part of the neighbours' states, so its weight in the filled states and at the Fermi level can be too high.", "These states are calculated without spin–orbit coupling, which would split Bi 6p."], "structure": {"cell": {"a": 8.164, "c": 13.193}, "sites": [["Y", "4c", 0, 0, 0], ["Y", "16l", 0.1539, 0.6539, 0.1446], ["Ag", "8h", 0.365, 0.865, 0], ["Bi", "4a", 0, 0, 0.25]], "relaxed_in": "r²SCAN", "starting_structure": "a calculated one from the Alexandria database"}, "values": {"filled_shells": {"Y 4d": {"electrons_per_atom": 2.1, "centre_eV": -1.46, "lower_mark_eV": -4.5, "upper_mark_eV": -0.2}, "Ag 4d": {"electrons_per_atom": 9.7, "centre_eV": -5.28, "lower_mark_eV": -5.6, "upper_mark_eV": -5.0}, "Bi 6s": {"electrons_per_atom": 1.6, "centre_eV": -11.32, "lower_mark_eV": -11.4, "upper_mark_eV": -10.2}, "Bi 6p": {"electrons_per_atom": 3.8, "centre_eV": -2.98, "lower_mark_eV": -4.2, "upper_mark_eV": -1.5}}, "states_at_the_fermi_level_per_eV_per_atom": 0.9, "mean_states_per_eV_per_atom_in_ranges_from_the_fermi_level": {"−1.5 to 0 eV": 0.77, "−0.3 to 0 eV": 1.0, "0 to 0.3 eV": 0.67, "0 to 1.5 eV": 1.05}, "shares_at_the_fermi_level_percent": {"Y 4d": 77, "Ag 4d": 2, "Bi 6p": 2, "the rest": 19}, "states_at_the_fermi_level_per_eV_per_atom_of_its_element": {"Y 4d": 1.11, "Ag 4d": 0.063, "Bi 6s": 0.015, "Bi 6p": 0.12}}, "ground_state": {"method": "r²SCAN", "program": "our DFT code", "energy_above_hull_meV_per_atom": 10, "magnetic_order": "none"}, "notes_on_the_results": {"notes": ["Within 1.5 eV of the Fermi level the density of states, per eV and atom and averaged over about 0.1 eV, is highest (1.75) at +0.75 eV. It stays above half of that from +0.43 to +1.13 eV. Within 1.5 eV of the Fermi level it is lowest (0.42) at the lower end of that range."]}, "run_times": {"this_property": ["Our DFT code, r²SCAN single point with density of states (16 atoms, 6×6×6 k-mesh, 10×10×10 k-mesh for the density of states): 43 s on 16 vCPUs (AMD EPYC)."]}}